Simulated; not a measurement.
{"formula": "K2LaAcO4", "space_group": "P2/m", "property": "spin–orbit splittings at the band edges", "method": {"name": "r²SCAN with spin–orbit coupling", "program": "dft", "known_error": "In our tests on 11 semiconductors with no atom heavier than tellurium, r²SCAN's split-off energies were typically 5% under the measured ones (in Carrier and Wei, arXiv:cond-mat/0403409), while its gaps are usually too narrow, and its spin splittings have had only one test against measurement (Sakano et al., arXiv:1205.3005)."}, "notes": ["The bands, and so the gap, were made self-consistent with spin–orbit coupling, with no atom moved.", "The crystal has an inversion, which with time reversal keeps every level twofold, so no band's spins are split.", "Coordinates of k are in the reciprocal axes of the conventional cell.", "The remaining notes are on the crystal's structure and ground state.", "The gap in r²SCAN is typically 20 to 30% too narrow, by our tests.", "With spin–orbit coupling a gap in r²SCAN is usually too narrow, so it needn't be nearer the real one than the gap without."], "structure": {"cell": {"a": 6.56, "b": 3.785, "c": 6.614, "beta": 109.29}, "sites": [["K", "1a", 0, 0, 0], ["K", "1e", 0.5, 0.5, 0], ["La", "1f", 0, 0.5, 0.5], ["Ac", "1g", 0.5, 0, 0.5], ["O", "2m", 0.2252, 0, 0.6943], ["O", "2n", 0.2606, 0.5, 0.3035]], "relaxed_in": "r²SCAN", "starting_structure": "a calculated one from the Alexandria database"}, "values": {"r²SCAN_gap_without_the_coupling_eV": 3.93, "r²SCAN_gap_with_the_coupling_eV": 3.7, "valence_top_at": "zone-boundary point k = (0.5, 0.5, −0.5)", "conduction_bottom_at": "Γ", "valence_spin_splitting_meV": 0, "valence_spin_splitting_coefficient_α_eV_Å": 0, "conduction_spin_splitting_meV": 0, "conduction_spin_splitting_coefficient_α_eV_Å": 0}, "ground_state": {"method": "r²SCAN", "program": "dft", "energy_above_hull_meV_per_atom": 5, "magnetic_order": "none"}, "notes_on_the_results": {"notes": ["Without the coupling, neither edge is a threefold level that lies clear of the other bands, so no split-off energy is given."]}, "run_times": {"this_property": ["r²SCAN+SOC single point with band energies (8 atoms, 54 k-points, with a search for the band edges over many further k-points): 67 s on 16 vCPUs (AMD EPYC)."]}}